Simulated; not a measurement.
{"formula": "SrAg3Au8", "space_group": "R3m", "property": "electric field gradients and quadrupole couplings", "method": {"name": "r²SCAN", "program": "dft", "known_error": "These runs use's own PAW data, which differ from the ground state's."}, "notes": ["The gradients are for atoms at rest. Vzz is the tensor's principal value of largest size. A coupling is the size of eQVzz/h, for the isotope's tabulated quadrupole moment Q (Stone, IAEA, INDC(NDS)-0833, 2021). A site's number counts its element's sites in the structure's order.", "Spin–orbit coupling is left out, which can move the gradients at and beside Au. In our tests it moved some heavy elements' by next to nothing, and Bi's in Bi₂Se₃ by over half."], "caution": "Some of these results are doubtful; see the notes after them.", "structure": {"cell": {"a": 5.517, "c": 27.197}, "sites": [["Sr", "3a", 0, 0, 0], ["Ag", "3a", 0, 0, 0.1309], ["Ag", "3a", 0, 0, 0.4962], ["Ag", "3a", 0, 0, 0.6047], ["Au", "3a", 0, 0, 0.3128], ["Au", "3a", 0, 0, 0.8132], ["Au", "9b", 0.166, 0.834, 0.3987], ["Au", "9b", 0.1676, 0.8324, 0.8946]], "relaxed_in": "r²SCAN", "starting_structure": "a calculated one from the Alexandria database"}, "values": {"sites": {"Sr": {"Vzz_1e21_V_per_m2": -0.53, "asymmetry": 0.0, "isotope": "87Sr", "quadrupole_coupling_size_MHz": 3.93, "highest_NQR_line_MHz": 0.655}, "Ag1": {"Vzz_1e21_V_per_m2": 1.16, "asymmetry": 0.0}, "Ag2": {"Vzz_1e21_V_per_m2": -1.04, "asymmetry": 0.0}, "Ag3": {"Vzz_1e21_V_per_m2": 3.49, "asymmetry": 0.0}, "Au1": {"Vzz_1e21_V_per_m2": -33.7, "asymmetry": 0.0, "Vzz_axis": "along c", "isotope": "197Au", "quadrupole_coupling_size_MHz": 445, "highest_NQR_line_MHz": 223}, "Au2": {"Vzz_1e21_V_per_m2": -27.0, "asymmetry": 0.0, "Vzz_axis": "along c", "isotope": "197Au", "quadrupole_coupling_size_MHz": 357, "highest_NQR_line_MHz": 178}, "Au3": {"Vzz_1e21_V_per_m2": -31.0, "asymmetry": 0.24, "Vzz_axis": "at 35° to its shortest bond (to Au)", "isotope": "197Au", "quadrupole_coupling_size_MHz": 410, "highest_NQR_line_MHz": 207}, "Au4": {"Vzz_1e21_V_per_m2": -27.6, "asymmetry": 0.38, "Vzz_axis": "at 35° to its shortest bond (to Au)", "isotope": "197Au", "quadrupole_coupling_size_MHz": 365, "highest_NQR_line_MHz": 187}}}, "ground_state": {"method": "r²SCAN", "program": "dft", "energy_above_hull_meV_per_atom": 64, "magnetic_order": "none"}, "notes_on_the_results": {"notes": ["By Löwdin's projections in the DFT code, Au1's d orbitals hold 9.72 electrons, and dxy + dx²−y² − (dxz + dyz)/2 − dz² is +0.04, with z along the axis of Vzz; Au3's d orbitals hold 9.73 electrons, and dxy + dx²−y² − (dxz + dyz)/2 − dz² is +0.05, with z along the axis of Vzz; Au4's d orbitals hold 9.74 electrons, and dxy + dx²−y² − (dxz + dyz)/2 − dz² is +0.05, with z along the axis of Vzz. These counts move charge from anions to cations, so they compare only between sites with like neighbours, and to about 0.03 electron. A positive imbalance makes Vzz more positive, but uneven p orbitals, which aren't counted, often outweigh it.", "The gradient at Au1, Au2, Au3 and Au4 is less sure than the known error says. Those of linear gold(I) were 11 to 38% too small, and those of square-planar gold(III) up to 1.9 mm/s off, most of all where the measured one is near zero.", "At Sr, Ag1, Ag2 and Ag3, a coarser mesh of k-points may change the gradient by up to a quarter, or by 0.04 × 10²¹ V/m² where it is small."]}, "run_times": {"this_property": ["r²SCAN single point with electric field gradients (12 atoms, 864 k-points): 94 s on 4 vCPUs (Intel Xeon).", "r²SCAN single point with electric field gradients on a coarser k-mesh as a check (12 atoms, 392 k-points): 88 s on 4 vCPUs (Intel Xeon).", "r²SCAN single point (12 atoms, 392 k-points): 70 s on 4 vCPUs (Intel Xeon).", "Together these used 17 vCPU-minutes."]}}